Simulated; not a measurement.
{"formula": "Ba2UBe2P4", "space_group": "C2/m", "property": "plasma frequency and Fermi velocity", "method": {"name": "r²SCAN", "program": "The DFT code and BoltzTraP2 26.3.1", "known_error": "In our tests on 28 metals, its plasma frequencies missed the measured ones by 13% in the median and were mostly too high, most of all in the magnets Fe and FeSn, at 1.7 and 2.6 times the measured."}, "notes": ["BoltzTraP2 interpolated the bands from 2118 irreducible k-points. The sums over the Fermi surface are at 300 K, without spin–orbit coupling. The plasma frequency is Drude's, unscreened. All electrons are taken to have one mean free path λ, which isn't calculated. Correlations that make electrons heavier are left out.", "In reality an actinide's 5f bands are much changed by spin–orbit coupling and by correlation, which are left out, so these figures are only a rough guide wherever those bands reach the Fermi level.", "These are the figures of the magnetic order that is given, and can change much with that order.", "The remaining notes are on the crystal's structure and ground state.", "A partly filled 5f shell has several states in r²SCAN, and a calculation can end in one that is up to 0.1 eV per atom above the lowest, with another gap and another ranking of the magnetic orders. In our tests, r²SCAN's volumes for metals with moments on uranium ran from 4% too small to 7% too large.", "DFT can miss strong correlation in the 5f bands of uranium, so the real states at the Fermi level may be quite different.", "r²SCAN can give a metal moments that are too large, or that the real one lacks, and can choose the wrong order."], "caution": "Some of these results are doubtful; see the notes after them.", "values": {"plasma_frequency_eV": 0.99, "rms_fermi_velocity_1e5_m_per_s": 2.38, "resistivity_times_mean_free_path_1e-16_ohm_m2": 145, "lowest_plasma_frequency_eV": 0.69, "highest_plasma_frequency_eV": 1.22, "resistivity_times_mean_free_path_along_best_axis_1e-16_ohm_m2": 116, "resistivity_times_mean_free_path_along_worst_axis_1e-16_ohm_m2": 228, "spin_polarisation_of_current_percent": 42}, "structure": {"cell": {"a": 14.726, "b": 3.969, "c": 7.468, "beta": 110.6}, "sites": [["Ba", "4i", 0.1356, 0, 0.573], ["U", "2a", 0, 0, 0], ["Be", "4i", 0.3244, 0, 0.0199], ["P", "4i", 0.2037, 0, 0.1511], ["P", "4i", 0.4743, 0, 0.2353]], "relaxed_in": "r²SCAN", "starting_structure": "a calculated one from the Alexandria database"}, "ground_state": {"method": "r²SCAN", "program": "dft", "energy_above_hull_meV_per_atom": 17, "magnetic_order": "ferromagnetic", "kind_of_order_is_decided_in_this_method": false}, "notes_on_the_results": {"notes": ["The plasma frequency is 1.22 eV along b, 0.99 at 22° from c and 0.69 at 13° from [101], with a root mean square of 0.99.", "The resistivity times λ is 116 × 10⁻¹⁶ Ω m² along b, 130 at 11° from [10−1] and 228 at 27° from [101], with a harmonic mean of 145.", "The mean plasma frequency is 0.83 eV for the majority spin and 0.53 eV for the minority spin, which add in squares. In these sums the two spins have 0.13 and 0.02 states per eV and atom, with root-mean-square velocities of 2.13 and 3.69 × 10⁵ m/s. With one relaxation time, the current's spin polarisation is 42%, in favour of the majority spin.", "In this method it has few carriers, whose number rests on a slight overlap of the bands, so these figures are only rough.", "The remaining notes are on the crystal's structure and ground state.", "The ground state's moments on uranium are the spins alone, without the orbital moments that spin–orbit coupling brings. The real moments on uranium, and their order, may be quite different, and in many such metals they vanish.", "The magnetic order is undecided, since the lowest states are too close to rank with confidence.", "Spin–orbit coupling takes the ground state's density of states at the Fermi level from 0.16 to 0.20 per eV per atom."]}, "run_times": {"this_property": ["r²SCAN single point with band energies, 8 runs (9 atoms, 480 k-points, spin-polarised): from 23 s (bands at 299 k-points) to 84 s (bands at 320 k-points) on 16 vCPUs (Intel Xeon), summing to 6.0 min.", "BoltzTraP2, band interpolation and Boltzmann transport, 4 runs (9 atoms, 6 bands): from 2 s (121 irreducible k-points) to 18 s (2,118 irreducible k-points) on 4 vCPUs (AMD EPYC), summing to 25 s.", "Together these used 98 vCPU-minutes."]}}